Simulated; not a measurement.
{"material": "amorphous Sn₅₂Zn₃₂W₁₆ oxide", "nominal_atomic_percent": {"O": 64.79, "Sn": 18.31, "W": 5.63, "Zn": 11.27}, "how_its_cells_were_made": "The learned potential PET-MAD-S 1.6 cooled 6 melts of about 100 atoms (starting temperature 3100 to 3500 K) at 68 to 78 K/ps, with its pressure corrected to DFT's, to 45% of their starting temperature, and then to 300 K in a few ps. VASP, in r²SCAN+rVV10 without spin, then relaxed each glass's atoms and volume at 0 K. Springs kept the hot anions from pairing. So fast a quench leaves more disorder than a real glass has, and the composition may really crystallise or unmix.", "cell": "Number 5 of 6. One cell's values scatter about the glass's.", "atoms_in_the_cell": {"O": 65, "Sn": 18, "W": 6, "Zn": 11}, "structure": {"method": "A learned potential's quench, last relaxed in r²SCAN+rVV10 by our DFT code.", "cubic_cell_side_angstrom": 11.01, "positions_angstrom": {"O": [[9.14, 2.58, 9.24], [1.64, 9.43, 2.07], [7.95, 7.5, 7.53], [5.54, 8.49, 8.85], [2.38, 8.3, 4.25], [3.18, 4.13, 0.11], [3.27, 9.94, 8.25], [8.9, 3.35, 0.69], [1.98, 4.27, 7.67], [4.92, 6.47, 6.64], [4.3, 2.32, 4.03], [6.47, 1.94, 9.58], [10.22, 6.76, 0.6], [7.62, 1.16, 2.41], [2.58, 3.91, 2.98], [0.1, 10.46, 4.13], [1.68, 2.96, 5.14], [4.16, 9.0, 1.23], [7.02, 10.28, 7.91], [10.89, 0.82, 0.23], [10.2, 1.66, 2.9], [6.1, 4.52, 9.51], [0.95, 2.3, 9.14], [4.51, 7.62, 3.45], [5.03, 0.9, 7.4], [5.4, 6.24, 1.26], [10.48, 4.31, 6.87], [1.0, 9.73, 9.52], [4.13, 2.68, 9.11], [2.91, 0.9, 10.46], [7.26, 8.09, 0.05], [10.15, 4.23, 3.45], [4.85, 4.93, 4.18], [9.77, 10.99, 8.11], [4.31, 3.46, 6.41], [1.81, 1.23, 2.6], [5.94, 10.68, 4.14], [10.07, 9.63, 1.14], [4.95, 1.79, 1.07], [8.15, 6.4, 2.43], [1.27, 0.75, 6.97], [0.17, 6.81, 8.36], [0.65, 3.48, 1.25], [6.94, 4.38, 7.03], [10.14, 1.99, 6.02], [4.9, 9.27, 6.24], [8.26, 10.55, 10.19], [5.25, 10.7, 9.97], [7.46, 2.0, 7.1], [7.82, 9.33, 2.72], [2.38, 7.33, 7.11], [8.65, 10.74, 5.1], [0.15, 4.77, 10.05], [2.35, 6.74, 1.68], [9.54, 8.26, 9.66], [2.5, 5.43, 5.27], [3.93, 6.8, 10.04], [0.05, 6.62, 5.23], [10.15, 7.83, 3.2], [7.89, 2.6, 4.52], [6.78, 7.2, 4.59], [8.38, 5.32, 5.32], [8.62, 5.56, 9.52], [0.1, 9.14, 6.43], [6.83, 4.06, 2.62]], "Sn": [[0.45, 8.54, 4.56], [8.66, 3.43, 6.22], [8.62, 3.0, 2.61], [10.23, 10.18, 10.14], [10.48, 0.01, 6.19], [5.72, 2.94, 7.85], [0.79, 2.9, 3.22], [6.88, 6.32, 6.44], [6.2, 5.98, 3.02], [0.28, 0.0, 2.13], [1.03, 5.8, 6.81], [10.61, 2.78, 10.66], [4.77, 5.19, 10.76], [8.04, 0.9, 8.69], [8.83, 8.06, 1.4], [9.55, 6.08, 3.94], [7.61, 8.7, 9.1], [0.78, 2.7, 7.06]], "W": [[2.99, 8.24, 2.33], [3.49, 3.9, 4.87], [4.64, 1.3, 10.39], [10.17, 6.28, 9.84], [7.62, 10.84, 3.63], [4.99, 10.15, 7.79]], "Zn": [[1.92, 4.92, 1.34], [5.23, 8.19, 10.88], [5.64, 8.78, 4.55], [4.07, 7.12, 8.2], [3.56, 7.15, 5.4], [7.75, 3.74, 10.16], [3.5, 2.02, 2.28], [1.26, 8.64, 8.0], [1.85, 0.36, 8.87], [2.38, 3.63, 9.45], [6.08, 2.81, 3.95]]}}, "density": {"method": "The volume that VASP's r²SCAN+rVV10 gave after the learned potential's quench.", "known_error": "It was 4% from the measured density (root mean square) in 45 oxide glasses and dense films.", "g_per_cm3": 6.22}, "thermal_conductivity": {"method": "Calculated by the harmonic theory of Allen and Feldman, in r²SCAN+rVV10 without spin, by our plane-wave PAW DFT code. That relaxed the cell's atoms again at its volume, to 0.003 eV/Å, and found its force constants by perturbation theory, at 500 eV and Γ. They were interpolated to 4×4×4 wavevectors, with the long-ranged forces of the Born charges. A mode's diffusivity sums its couplings to the others by the heat flux, and we gave that sum's delta function a Gaussian's standard deviation of 1 meV, which is four spacings of the lower half of the modes. The modes have Bose–Einstein statistics, and the structure is frozen at every temperature. Anharmonicity, the long free paths of sound waves, any electrons' heat and a film's interfaces are left out.", "known_error": "It usually reads low, and it failed its check on films. For about 55 bulk oxide glasses at room temperature, it gave a median 0.8 of the measured value, and 0.65 to 1.1 for eight in ten. About a quarter of those were measured as diffusivities, which we multiplied by our own heat capacities. For 19 oxide and nitride films the median was 0.8 too, but that range was 0.5 to 1.6, and it predicted the changes between one laboratory's films no better than assuming none. In–Zn and In–Ga–Zn oxides read 0.45 to 0.75, and no oxide of Hf or Zr could be checked. Other temperatures are nearly unchecked, and the cold values can be much lower still, as Si₃N₄'s was at 100 K.", "at_300_k_w_per_m_k": 0.67, "along_x_y_and_z_at_300_k_w_per_m_k": [0.683, 0.706, 0.621], "by_temperature_w_per_m_k": {"100 K": 0.374, "150 K": 0.49, "200 K": 0.571, "250 K": 0.629, "300 K": 0.67, "400 K": 0.722, "500 K": 0.751, "600 K": 0.769}}, "dielectric_response": {"method": "Perturbation theory in r²SCAN+rVV10 by our DFT code, on a shifted 2×2×2 mesh, with the ions' part from the harmonic modes at Γ. One soft mode can dominate that part in a cell.", "known_error": "These weren't themselves checked against measurements. In 356 oxide cells both constants were a median 2% above those of a method in VASP, whose static constant erred by about 25% against measured oxides. That one was 1.6 to 1.8 times too high for five of nine films with much La or Zr, and only 0.4 to 0.6 of the four highest measured constants, those of Nb₂O₅, SrTa₂O₆, LaLuO₃ and a bismuth borate.", "electronic_dielectric_constant": 4.01, "static_dielectric_constant": 12.8, "mean_born_charges_e": {"O": -2.02, "Sn": 4.18, "W": 5.28, "Zn": 2.25}}, "run_times": ["r²SCAN+rVV10 relaxation, perturbation theory with a field and Allen–Feldman sums in our DFT code (100 atoms): 637 s on 16 vCPUs (AMD EPYC)."]}